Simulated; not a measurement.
{"formula": "Ag2HgSiSe4", "space_group": "I-42m", "property": "Seebeck coefficient against doping and temperature", "of": {"carriers": "electrons"}, "method": {"name": "Boltzmann equation at a constant relaxation time, on HSE06's bands with spin–orbit coupling, as our own script fitted them to its levels and r²SCAN's", "program": "The DFT code and BoltzTraP2 26.3.1", "known_error": "In our tests on 16 doped crystals with gaps under 1 eV in r²SCAN, it missed 66 measured coefficients by 20 μV/K in the median, and nine in ten by under 70."}, "notes": ["BoltzTraP2 interpolated the bands from 189 k-points that symmetry leaves distinct, and misses further points near the edges by about 1 meV.", "Each mass is that of one parabolic band with as many electrons and the same conductivity or Seebeck coefficient. Those are of the electrons alone, and count the undoped crystal's own among them.", "The values without an axis are for grains of all orientations side by side.", "While one sign of carrier conducts, the coefficient depends on how the relaxation time changes with energy, and not on its length. The second set of values has scattering in proportion to the density of states, which in doped crystals missed measurements by more, nearly always falling short, and sometimes had the wrong sign.", "Doping only moves the Fermi level in the static crystal's bands, which is crude at 10²¹ per cm³. Phonon drag and polarons are left out, and whether the crystal can be so doped or so heated isn't calculated.", "The remaining notes are on the crystal's structure and ground state.", "r²SCAN+rVV10 puts Cu's and Ag's filled d levels too high, so such a compound's gap is typically 0.6 to 1.1 eV too narrow, and can close."], "caution": "Some of these results are doubtful; see the notes after them.", "structure": {"cell": {"a": 5.823, "c": 11.99}, "sites": [["Ag", "4d", 0, 0.5, 0.25], ["Hg", "2a", 0, 0, 0], ["Si", "2b", 0, 0, 0.5], ["Se", "8i", 0.2201, 0.2201, 0.3835]], "relaxed_in": "r²SCAN+rVV10", "starting_structure": "a calculated one, made by putting other elements into a structure from the Materials Project or the Crystallography Open Database and relaxing it with the learned potential PET-OMat"}, "values": {"net_doping_per_cm3": [1e+18, 1e+19, 1e+20, 1e+21], "seebeck_coefficient_microvolt_per_K": {"300 K": [-226, -80, -24, null], "600 K": [-319, -144, -52, null], "900 K": [-374, -195, -86, null]}, "seebeck_coefficient_with_scattering_by_density_of_states_microvolt_per_K": {"300 K": [-173, -45, -2, null], "600 K": [-258, -91, -1, null], "900 K": [-310, -129, -6, null]}, "seebeck_coefficient_by_axis_microvolt_per_K": {"a": {"300 K": [-226, -81, -24, null], "600 K": [-319, -145, -55, null], "900 K": [-375, -196, -91, null]}, "c": {"300 K": [-226, -80, -22, null], "600 K": [-317, -142, -45, null], "900 K": [-372, -190, -70, null]}}, "conductivity_over_relaxation_time_1e18_per_ohm_m_s": {"300 K": [0.22, 1.9, 12, null], "600 K": [0.2, 1.8, 12, null], "900 K": [0.18, 1.7, 12, null]}, "conductivity_over_relaxation_time_by_axis_1e18_per_ohm_m_s": {"a": {"300 K": [0.24, 2.1, 14, null], "600 K": [0.21, 2.0, 14, null], "900 K": [0.2, 1.8, 13, null]}, "c": {"300 K": [0.18, 1.6, 9.3, null], "600 K": [0.16, 1.4, 9.1, null], "900 K": [0.14, 1.3, 8.6, null]}}, "undoped_seebeck_coefficient_microvolt_per_K": {"600 K": -557, "900 K": -370}, "undoped_seebeck_coefficient_with_scattering_by_density_of_states_microvolt_per_K": {"600 K": -749, "900 K": -482}, "undoped_seebeck_coefficient_by_axis_microvolt_per_K": {"a": {"600 K": -510, "900 K": -347}, "c": {"600 K": -698, "900 K": -436}}, "undoped_conductivity_over_relaxation_time_1e18_per_ohm_m_s": {"600 K": 0.0007, "900 K": 0.027}, "undoped_conductivity_over_relaxation_time_by_axis_1e18_per_ohm_m_s": {"a": {"600 K": 0.00078, "900 K": 0.03}, "c": {"600 K": 0.00052, "900 K": 0.02}}, "undoped_carriers_of_each_sign_per_cm3": {"600 K": 3100000000000000.0, "900 K": 1.3e+17}, "fermi_level_above_the_conduction_band_bottom_eV": {"300 K": [0.01, 0.12, 0.46, null], "600 K": [-0.06, 0.1, 0.45, null], "900 K": [-0.14, 0.06, 0.42, null]}, "conductivity_mass_in_electron_masses": {"300 K": [0.13, 0.15, 0.23, null], "600 K": [0.14, 0.16, 0.23, null], "900 K": [0.16, 0.17, 0.24, null]}, "seebeck_mass_in_electron_masses": {"300 K": [0.12, 0.13, 0.17, null], "600 K": [0.13, 0.13, 0.19, null], "900 K": [0.14, 0.14, 0.22, null]}, "highest_power_factor_over_relaxation_time_1e10_W_per_m_K2_s": {"300 K": 1.4, "600 K": 3.9, "900 K": 11}, "doping_at_that_power_factor_per_cm3": {"300 K": 4e+18, "600 K": 1e+20, "900 K": 1e+20}, "seebeck_coefficient_at_that_power_factor_microvolt_per_K": {"300 K": -126, "600 K": -52, "900 K": -84}, "with_a_coefficient_of_at_least_100_microvolt_per_K": {"highest_power_factor_over_relaxation_time_1e10_W_per_m_K2_s": {"600 K": 3.7, "900 K": 7.3}, "doping_at_that_power_factor_per_cm3": {"600 K": 1e+19, "900 K": 5e+19}, "seebeck_coefficient_at_that_power_factor_microvolt_per_K": {"600 K": -134, "900 K": -100}}, "gap_of_these_bands_eV": 0.94}, "ground_state": {"method": "r²SCAN+rVV10", "program": "dft", "energy_above_hull_meV_per_atom": 29, "magnetic_order": "none"}, "notes_on_the_results": {"notes": ["The bands are r²SCAN's, corrected by a fit to HSE06's own levels at 36 k-points. Near the edges the fit misses a point that is left out of it by about 4 meV, on average.", "The bands have a gap of 0.94 eV, against a gap of 0.35 eV in r²SCAN with spin–orbit coupling. HSE06 was made self-consistent on a thin k-mesh, which can widen a narrow gap by about 0.05 eV.", "Within 0.3 eV of their bottom, the conduction bands have minima at Γ (one valley).", "The undoped values hang on the gap, and the coefficient above all on the assumption that electrons and holes have the same relaxation time. At 600 K they hold only for a perfect crystal, since a real one's defects can outnumber so few carriers. At 600 K the coefficient can be tens of μV/K off, since the sums count no state over 18 kT from the Fermi level. At 300 K the gap is too wide for the sums to give them.", "A null Seebeck coefficient at one doping is where the Fermi level would lie over 0.5 eV beyond the gap, which wasn't calculated.", "The highest power factor is sought among the dopings of 10¹⁷ to 10²¹ per cm³ that give the coefficient the carriers' own sign, and leave the Fermi level within 0.5 eV of the gap. At 600 and 900 K it is still rising at one of those limits. At 600 and 900 K its coefficient is under 100 μV/K in size, so the carriers' own conduction of heat would leave a poor thermoelectric."]}, "run_times": {"this_property": ["r²SCAN single point, 2 runs (8 atoms): 10 s (75 k-points) and 15 s (200 k-points) on 4 vCPUs (AMD EPYC).", "r²SCAN single point with band energies, 2 runs (8 atoms, 147 k-points): 14 s (bands at 7 k-points) and 26 s (bands at 71 k-points) on 4 vCPUs (AMD EPYC).", "r²SCAN+SOC single point with band energies, 7 runs (8 atoms, 5×5×5 k-mesh): from 12 s (bands at 4 k-points) to 40 s (bands at 105 k-points) on 16 vCPUs (AMD EPYC), summing to 2.4 min.", "Gaussian-process model of a hybrid's correction to the bands, 3 runs: 2 s each on 4 vCPUs (AMD EPYC), summing to 6 s.", "HSE06+SOC single point with band energies, 2 runs (8 atoms, 16 k-points, light settings): 3.2 min (bands at 13 k-points) and 4.5 min (bands at 18 k-points) on 16 vCPUs (AMD EPYC).", "BoltzTraP2, band interpolation and Boltzmann transport (8 atoms, 10 bands, 189 irreducible k-points): 9 s on 4 vCPUs (AMD EPYC).", "BoltzTraP2, band interpolation and search for valleys (8 atoms, 10 bands, 189 irreducible k-points): 9 s on 4 vCPUs (AMD EPYC).", "Together these used 2.8 vCPU-hours."]}}